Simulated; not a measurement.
{"subject": "A step of wet etching: the Ge–Ge bond of Ge(OGeH₃)₂(GeH₃)–GeH₃, attacked in water by HF₂⁻, with 3 further water molecules", "context": "The cluster is a free molecule that stands for one site of germanium under its native oxide, with no lattice to hold it. The etchant is met in buffered and dilute HF. Clusters and etchants are crossed systematically, so this needn't be a workable etch, and one step's rate isn't a film's etch rate.", "cluster_smiles": "[GeH3][O][Ge:1]([GeH3])([O][GeH3])[GeH3:2]", "etchant_smiles": "[F-:3].F", "numbered_atoms": "1 is the centre, 2 leaves it, and 3 or an atom like it attacks. Protons on N, O, S and halogens are free to move, so the names are of the starting forms.", "total_charge": -1, "method": {"search": "A learned potential (OrbMol-v2), with a correction for the solvent that we fitted to DFT, searched at random for the complexes, intermediates and saddles, with protons passing directly or by way of the other molecules. It kept only paths on which the named etchant breaks the named bond, though a water may bind the centre too, and which leave the cluster's other bonds whole. So an attack by another of the molecules, on another bond or on a capping group may be faster. Most of that search ran on a quicker network that we taught to copy the potential, which then refined the lowest. All structures are closed shells, so no path by way of radicals, or of the solid's own electrons and holes, was searched.", "structures_and_vibrations": "B3LYP-D4 in PySCF, in a C-PCM continuum of water with SMD's radii (but at least 2 Å for metals), then converged the lowest candidates, followed each saddle downhill to both its ends by relaxations in short steps, and gave the vibrations, by differences of its forces. Its basis is def2-SVP on H to F, and def2-TZVP on heavier atoms without the main groups' f functions, with diffuse functions on N, chalcogens and halogens. Every structure, vibration and energy here is from DFT or beyond. ", "energies": "Final energies are single points by PySCF, in the def2-TZVPD basis with density fitting, in SMD's continuum of water at 25 °C, with SMD18's radii for Br and I and at least 2 Å for each metal. Elements past Kr have def2's scalar-relativistic core potentials, and there is no other relativity, no spin–orbit coupling and no counterpoise correction. The second continuum is C-PCM, with 1.2 times the van der Waals radii (1.32 Å for H, and at least 2.4 Å for metals) and no surface tensions. The values in a vacuum are on the same structures. There most ions with two or more negative charges don't bind their last electrons, which only the basis holds in.", "charges_and_bond_orders": "Charges, Wiberg's bond orders (both in intrinsic atomic orbitals) and frontier levels are ωB97M-V's in SMD. Atoms are numbered by their lines in that point's own structure, and angles are in degrees.", "free_energies": "A free energy adds to each method's energy the zero-point and thermal terms of a rigid rotor and harmonic oscillator, with Grimme's free-rotor entropy for soft modes, at 1 mol/L. Each state is the lowest arrangement that was found for it, with no symmetry number or entropy of conformers, so values are for one bond. Changes of conformer and of hydrogen bonds, the moves of protons away from an intermediate's centre or within the reactants' and products' complexes, and a metal's uptake of water are all taken to be fast.", "barriers_and_rates": "The barrier is the largest rise in free energy along the path, from the separate reactants, their complex, or any intermediate that is reached before that rise's top. B3LYP-D4, with estimated thermal terms, judges which minima off the path are so reached. But where such a minimum seemed deep enough to raise the barrier, and its way in lay within about 30 kJ/mol of that top, ωB97M-V at 25 °C settles it for all methods. Every method's barrier is along the path that is lowest by ωB97M-V, which needn't be its own lowest. Rates are Eyring's, with no tunnelling or recrossing. The continuum is that of pure water at 25 °C at every temperature, which is a rough stand-in for a hot or concentrated bath, and its own entropy is counted in the energy. Bringing molecules together costs a gas's entropy here, so a barrier from the separate reactants probably grows too fast with temperature, by roughly 15 kJ/mol in 100 K, and these rates give no reliable activation energy."}, "known_errors": "These calculations missed their check against measurements, in every method. On 31 measured rates of molecules in water, ωB97M-V's barriers are 13 kJ/mol (17%) off on average, which is over a hundredfold in rate. It orders 49 of 53 clearly different pairs of molecules' rates rightly, but its differences are about as far off as the measured ones are large. Against 19 etch rates of Si, Ge and their compounds, each taken as one site's barrier, it's 27 kJ/mol (30%) off, and orders only 16 of 21 clear pairs rightly, so it doesn't predict selectivities. Its 22 activation energies are 30 kJ/mol (51%) too low on average. No molecule tested an oxidation, fluoride's attack on Si, or any bond of Si or Ge but Si–O, and nothing tested HfO₂, ZrO₂, a low-k film or any III–V compound but AlN. For bonds of Ge, ωB97M-V rightly makes SiGe slower than Si in TMAH, but with a barrier 40 kJ/mol (46%) too high. That of Ge in H₂O₂ is 57 (83%) too high, which wrongly makes it slower than Si there, though it really etches far faster. In our own tests, three new searches in place of the one, with an earlier and less thorough way of following them up, moved 102 barriers by 4 kJ/mol (6%) on average, 13 of them by over 10, and by at most 26. Converging and vibrating the structures again in a triple-zeta basis on every atom moved 21 smaller cases' barriers by 1.2 kJ/mol (1.4%) on average, and by at most 4. The forces leave out the grid's response. Adding it, on a finer grid, moved 34 structures' free energies by 0.3 kJ/mol on average (0.4% of a typical barrier), and by at most 3.", "separate_reactants": {"about": "The zero of every level is the cluster alone at 1 mol/L, and the etchant together with its waters at 1 mol/L, each in the continuum. The etchant's waters are arranged as in a further search, for forms with fewer hydrogen bonds, whose softer vibrations lower the free energy. ", "cluster": {"centre": "Ge3", "centre's_charge": 0.91, "centre's_neighbours": [{"atoms": "Ge3–Ge5", "group": "GeH₃, which leaves", "length_ang": 2.447, "bond_order": 0.93, "charge": 0.26}, {"atoms": "Ge3–O2", "group": "O(Ge)", "length_ang": 1.816, "bond_order": 0.75, "charge": -0.95, "hydrogen_bonds_accepted": 0, "angle_from_the_leaving_atom": 105}, {"atoms": "Ge3–Ge4", "group": "GeH₃", "length_ang": 2.448, "bond_order": 0.92, "charge": 0.26, "angle_from_the_leaving_atom": 121}, {"atoms": "Ge3–O6", "group": "O(Ge)", "length_ang": 1.815, "bond_order": 0.75, "charge": -0.94, "hydrogen_bonds_accepted": 0, "angle_from_the_leaving_atom": 111}], "highest_filled_eV": -8.86, "lowest_empty_eV": 0.987}, "etchant_with_its_waters": {"molecules": "HF₂⁻ + 3 H₂O", "highest_filled_eV": -11.33}}, "mechanism": "direct: no adduct of the new group was found to lie on the path", "lowest_path_found": [{"point": "the reactants' complex", "molecules": "Ge₅H₁₂O₂ + HF₂⁻ + 3 H₂O", "free_energy_at_25_C_kJ_per_mol": {"ωB97M-V": 33.1, "PBE0-D3(BJ)": 30.8, "r²SCAN-D4": 29.7, "LC-ωPBE-D3(BJ)": 34.1, "ωB97M-V in C-PCM": 40.9}, "energy_without_thermal_terms_by_ωB97M-V_kJ_per_mol": -47.3, "centre": "Ge3", "centre's_charge": 0.89, "centre's_neighbours": [{"atoms": "Ge3–Ge7", "group": "GeH₃, which leaves", "length_ang": 2.443, "bond_order": 0.94, "charge": 0.28}, {"atoms": "Ge3–O2", "group": "O(Ge)", "length_ang": 1.817, "bond_order": 0.75, "charge": -0.91, "hydrogen_bonds_accepted": 1, "angle_from_the_leaving_atom": 106}, {"atoms": "Ge3–Ge4", "group": "GeH₃", "length_ang": 2.454, "bond_order": 0.92, "charge": 0.25, "angle_from_the_leaving_atom": 120}, {"atoms": "Ge3–O5", "group": "O(Ge)", "length_ang": 1.83, "bond_order": 0.71, "charge": -0.89, "hydrogen_bonds_accepted": 2, "angle_from_the_leaving_atom": 106}]}, {"point": "held point 1", "what": "No lower saddle was found for this part, in which Ge3–F8 forms and Ge3–Ge7 breaks. In its place this is the structure relaxed with Ge3–Ge7 held apart, from which DFT falls to the bonded side when it's let go.", "force_left_on_that_bond_eV_per_ang": 0.09, "free_energy_at_25_C_kJ_per_mol": {"ωB97M-V": 118.8, "PBE0-D3(BJ)": 126.0, "r²SCAN-D4": 118.4, "LC-ωPBE-D3(BJ)": 143.7, "ωB97M-V in C-PCM": 119.1}, "energy_without_thermal_terms_by_ωB97M-V_kJ_per_mol": 45.4, "centre": "Ge3", "centre's_charge": 1.34, "centre's_neighbours": [{"atoms": "Ge3–Ge7", "group": "GeH₃, which leaves", "length_ang": 3.997, "bond_order": 0.04, "charge": -0.41}, {"atoms": "Ge3–O2", "group": "O(Ge)", "length_ang": 1.774, "bond_order": 0.8, "charge": -0.9, "hydrogen_bonds_accepted": 1, "angle_from_the_leaving_atom": 80}, {"atoms": "Ge3–Ge4", "group": "GeH₃", "length_ang": 2.441, "bond_order": 0.9, "charge": 0.3, "angle_from_the_leaving_atom": 75}, {"atoms": "Ge3–O5", "group": "O(Ge)", "length_ang": 1.789, "bond_order": 0.76, "charge": -0.9, "hydrogen_bonds_accepted": 1, "angle_from_the_leaving_atom": 78}, {"atoms": "Ge3–F8", "group": "F", "length_ang": 1.817, "bond_order": 0.56, "charge": -0.58, "hydrogen_bonds_accepted": 1, "angle_from_the_leaving_atom": 178}]}, {"point": "intermediate 1", "what": "an intermediate with the bond broken and a new group on the centre", "molecules": "Ge₄H₉O₂F + GeH₃⁻ + HF + 3 H₂O", "free_energy_at_25_C_kJ_per_mol": {"ωB97M-V": 112.4, "PBE0-D3(BJ)": 119.6, "r²SCAN-D4": 110.0, "LC-ωPBE-D3(BJ)": 134.9, "ωB97M-V in C-PCM": 117.8}, "energy_without_thermal_terms_by_ωB97M-V_kJ_per_mol": 34.2, "centre": "Ge3", "centre's_charge": 1.35, "centre's_neighbours": [{"atoms": "Ge3–Ge7", "group": "GeH₃, which leaves", "length_ang": 4.205, "bond_order": 0, "charge": -0.4}, {"atoms": "Ge3–O2", "group": "O(Ge)", "length_ang": 1.776, "bond_order": 0.8, "charge": -0.9, "hydrogen_bonds_accepted": 1, "angle_from_the_leaving_atom": 79}, {"atoms": "Ge3–Ge4", "group": "GeH₃", "length_ang": 2.445, "bond_order": 0.9, "charge": 0.3, "angle_from_the_leaving_atom": 81}, {"atoms": "Ge3–O5", "group": "O(Ge)", "length_ang": 1.797, "bond_order": 0.75, "charge": -0.89, "hydrogen_bonds_accepted": 2, "angle_from_the_leaving_atom": 71}, {"atoms": "Ge3–F8", "group": "F", "length_ang": 1.801, "bond_order": 0.58, "charge": -0.6, "hydrogen_bonds_accepted": 0, "angle_from_the_leaving_atom": 170}]}, {"point": "saddle 1", "what": "Between the two ends of its descents, Ge3–F8 forms and H26 moves from F8 to O10.", "unstable_mode_per_cm": "132i", "that_mode_mostly_changes": ["F8–H26", "Ge3–F8", "O10–H26"], "free_energy_at_25_C_kJ_per_mol": {"ωB97M-V": 124.7, "PBE0-D3(BJ)": 132.3, "r²SCAN-D4": 116.0, "LC-ωPBE-D3(BJ)": 150.9, "ωB97M-V in C-PCM": 118.5}, "energy_without_thermal_terms_by_ωB97M-V_kJ_per_mol": 53.3, "centre": "Ge3", "centre's_charge": 1.35, "centre's_neighbours": [{"atoms": "Ge3–Ge7", "group": "GeH₃, which leaves", "length_ang": 5.404, "bond_order": 0, "charge": -0.4}, {"atoms": "Ge3–O2", "group": "O(Ge)", "length_ang": 1.792, "bond_order": 0.76, "charge": -0.91, "hydrogen_bonds_accepted": 1, "angle_from_the_leaving_atom": 70}, {"atoms": "Ge3–Ge4", "group": "GeH₃", "length_ang": 2.427, "bond_order": 0.91, "charge": 0.31, "angle_from_the_leaving_atom": 51}, {"atoms": "Ge3–O5", "group": "O(Ge)", "length_ang": 1.783, "bond_order": 0.78, "charge": -0.94, "hydrogen_bonds_accepted": 0, "angle_from_the_leaving_atom": 162}, {"atoms": "Ge3–F8", "group": "F", "length_ang": 2.467, "bond_order": 0.14, "charge": -0.62, "hydrogen_bonds_accepted": 1, "angle_from_the_leaving_atom": 82}, {"atoms": "Ge3–F9", "group": "F", "length_ang": 1.843, "bond_order": 0.52, "charge": -0.62, "hydrogen_bonds_accepted": 0, "angle_from_the_leaving_atom": 100}], "other_changing_bonds": [{"atoms": "F8–H26", "length_ang": 1.168, "bond_order": 0.38}, {"atoms": "O10–H26", "length_ang": 1.181, "bond_order": 0.45}]}, {"point": "intermediate 2", "what": "an intermediate with the bond broken and a new group on the centre", "molecules": "Ge₄H₉O₂F₂⁻ + GeH₃⁻ + H₃O⁺ + 2 H₂O", "free_energy_at_25_C_kJ_per_mol": {"ωB97M-V": 118.3, "PBE0-D3(BJ)": 128.7, "r²SCAN-D4": 105.1, "LC-ωPBE-D3(BJ)": 140.8, "ωB97M-V in C-PCM": 112.1}, "energy_without_thermal_terms_by_ωB97M-V_kJ_per_mol": 41.5, "centre": "Ge3", "centre's_charge": 1.37, "centre's_neighbours": [{"atoms": "Ge3–Ge7", "group": "GeH₃, which leaves", "length_ang": 4.702, "bond_order": 0, "charge": -0.34}, {"atoms": "Ge3–O2", "group": "O(Ge)", "length_ang": 1.802, "bond_order": 0.73, "charge": -0.91, "hydrogen_bonds_accepted": 1, "angle_from_the_leaving_atom": 168}, {"atoms": "Ge3–Ge4", "group": "GeH₃", "length_ang": 2.431, "bond_order": 0.9, "charge": 0.26, "angle_from_the_leaving_atom": 63}, {"atoms": "Ge3–O5", "group": "O(Ge)", "length_ang": 1.824, "bond_order": 0.69, "charge": -0.89, "hydrogen_bonds_accepted": 1, "angle_from_the_leaving_atom": 63}, {"atoms": "Ge3–F8", "group": "F", "length_ang": 1.899, "bond_order": 0.45, "charge": -0.65, "hydrogen_bonds_accepted": 0, "angle_from_the_leaving_atom": 81}, {"atoms": "Ge3–F9", "group": "F", "length_ang": 1.979, "bond_order": 0.36, "charge": -0.63, "hydrogen_bonds_accepted": 1, "angle_from_the_leaving_atom": 100}]}, {"point": "saddle 2", "what": "Between the two ends of its descents, H31 moves from O12 to Ge7.", "unstable_mode_per_cm": "805i", "that_mode_mostly_changes": ["O12–H31", "Ge7–H31"], "free_energy_at_25_C_kJ_per_mol": {"ωB97M-V": 113.4, "PBE0-D3(BJ)": 121.2, "r²SCAN-D4": 94.8, "LC-ωPBE-D3(BJ)": 133.0, "ωB97M-V in C-PCM": 99.4}, "energy_without_thermal_terms_by_ωB97M-V_kJ_per_mol": 39.3, "note": "By ωB97M-V, with the thermal terms, it lies under a neighbouring minimum, and so is no barrier from that side.", "centre": "Ge3", "centre's_charge": 1.39, "centre's_neighbours": [{"atoms": "Ge3–Ge7", "group": "GeH₃, which leaves", "length_ang": 4.992, "bond_order": 0, "charge": -0.2}, {"atoms": "Ge3–O2", "group": "O(Ge)", "length_ang": 1.82, "bond_order": 0.69, "charge": -0.9, "hydrogen_bonds_accepted": 1, "angle_from_the_leaving_atom": 58}, {"atoms": "Ge3–Ge4", "group": "GeH₃", "length_ang": 2.431, "bond_order": 0.9, "charge": 0.25, "angle_from_the_leaving_atom": 176}, {"atoms": "Ge3–O5", "group": "O(Ge)", "length_ang": 1.81, "bond_order": 0.72, "charge": -0.91, "hydrogen_bonds_accepted": 1, "angle_from_the_leaving_atom": 53}, {"atoms": "Ge3–F8", "group": "F", "length_ang": 1.886, "bond_order": 0.46, "charge": -0.67, "hydrogen_bonds_accepted": 0, "angle_from_the_leaving_atom": 89}, {"atoms": "Ge3–F9", "group": "F", "length_ang": 1.951, "bond_order": 0.38, "charge": -0.66, "hydrogen_bonds_accepted": 0, "angle_from_the_leaving_atom": 88}], "other_changing_bonds": [{"atoms": "Ge7–H31", "length_ang": 1.929, "bond_order": 0.46}, {"atoms": "O12–H31", "length_ang": 1.178, "bond_order": 0.45}], "other_imaginary_modes_counted_as_real_per_cm": ["19i"]}, {"point": "the products' complex", "molecules": "Ge₄H₉O₂F₂⁻ + GeH₄ + 3 H₂O", "free_energy_at_25_C_kJ_per_mol": {"ωB97M-V": -0.4, "PBE0-D3(BJ)": 26.5, "r²SCAN-D4": 0.2, "LC-ωPBE-D3(BJ)": 14.7, "ωB97M-V in C-PCM": -10.0}, "energy_without_thermal_terms_by_ωB97M-V_kJ_per_mol": -78.8, "centre": "Ge3", "centre's_charge": 1.38, "centre's_neighbours": [{"atoms": "Ge3–Ge7", "group": "GeH₄, which leaves", "length_ang": 4.309, "bond_order": 0, "charge": 0.38}, {"atoms": "Ge3–O2", "group": "O(Ge)", "length_ang": 1.808, "bond_order": 0.72, "charge": -0.9, "hydrogen_bonds_accepted": 1}, {"atoms": "Ge3–Ge4", "group": "GeH₃", "length_ang": 2.43, "bond_order": 0.9, "charge": 0.25}, {"atoms": "Ge3–O5", "group": "O(Ge)", "length_ang": 1.808, "bond_order": 0.73, "charge": -0.91, "hydrogen_bonds_accepted": 1}, {"atoms": "Ge3–F8", "group": "F", "length_ang": 1.942, "bond_order": 0.39, "charge": -0.66, "hydrogen_bonds_accepted": 0}, {"atoms": "Ge3–F9", "group": "F", "length_ang": 1.927, "bond_order": 0.41, "charge": -0.63, "hydrogen_bonds_accepted": 1}]}], "barrier": {"at_25_C_kJ_per_mol": {"ωB97M-V": 124.7, "PBE0-D3(BJ)": 132.3, "r²SCAN-D4": 118.4, "LC-ωPBE-D3(BJ)": 150.9, "ωB97M-V in C-PCM": 119.1}, "range_over_the_methods_kJ_per_mol": 32.5, "that_range_as_percent_of_ωB97M-V's_barrier": 26, "by_ωB97M-V_it_runs": "from the separate reactants to saddle 1", "its_parts_by_ωB97M-V_kJ_per_mol": {"energy_in_a_vacuum": 5.4, "the_continuum": 47.9, "zero_point_energy": 4.4, "thermal_enthalpy": -7.0, "minus_T_times_entropy": 74.0}, "the_same_rise_by_the_structures'_B3LYP-D4_kJ_per_mol": 147.4}, "rates": [{"celsius": 25, "barrier_by_ωB97M-V_kJ_per_mol": 124.7, "log10_of_the_rate_per_second_with_1_mol_per_L_of_etchant": {"ωB97M-V": -9.1, "PBE0-D3(BJ)": -10.4, "r²SCAN-D4": -7.9, "LC-ωPBE-D3(BJ)": -13.6, "ωB97M-V in C-PCM": -8.1}, "log10_of_the_dilute_rate_constant_from_the_separate_reactants_by_ωB97M-V_L_per_mol_s": -9.1}, {"celsius": 80, "barrier_by_ωB97M-V_kJ_per_mol": 137.4, "log10_of_the_rate_per_second_with_1_mol_per_L_of_etchant": {"ωB97M-V": -7.5, "PBE0-D3(BJ)": -8.6, "r²SCAN-D4": -6.5, "LC-ωPBE-D3(BJ)": -11.3, "ωB97M-V in C-PCM": -6.6}}], "other_minima": [{"point": "intermediate 3", "what": "an adduct", "molecules": "Ge₅H₁₃O₂F + F⁻ + 3 H₂O", "free_energy_at_25_C_kJ_per_mol": {"ωB97M-V": 27.1, "PBE0-D3(BJ)": 36.6, "r²SCAN-D4": 29.3, "LC-ωPBE-D3(BJ)": 34.2, "ωB97M-V in C-PCM": 35.5}, "energy_without_thermal_terms_by_ωB97M-V_kJ_per_mol": -53.8, "centre": "Ge3", "centre's_charge": 0.94, "centre's_neighbours": [{"atoms": "Ge3–Ge7", "group": "GeH₃, which leaves", "length_ang": 2.45, "bond_order": 0.93, "charge": 0.26}, {"atoms": "Ge3–O2", "group": "O(Ge)", "length_ang": 1.81, "bond_order": 0.76, "charge": -0.91, "hydrogen_bonds_accepted": 1, "angle_from_the_leaving_atom": 115}, {"atoms": "Ge3–Ge4", "group": "GeH₃", "length_ang": 2.443, "bond_order": 0.93, "charge": 0.28, "angle_from_the_leaving_atom": 127}, {"atoms": "Ge3–O5", "group": "OH(Ge)", "length_ang": 2.49, "bond_order": 0.16, "charge": -0.84, "hydrogen_bonds_accepted": 0, "angle_from_the_leaving_atom": 87}, {"atoms": "Ge3–F8", "group": "F", "length_ang": 1.872, "bond_order": 0.5, "charge": -0.65, "hydrogen_bonds_accepted": 0, "angle_from_the_leaving_atom": 96}]}], "net_reaction": {"about": "That bond's reaction with the neutral reagent, between separate molecules in the continuum with no explicit water, each at 1 mol/L but for water, which is pure. Against eight measured equilibria, ωB97M-V's net reactions are 28 kJ/mol (109%) too favourable for the four in which HF replaces a borate's OH, and 6 (47%) off on average for the rest. Against the NBS tables (Wagman et al., J. Phys. Chem. Ref. Data 11, Suppl. 2, 1982), ωB97M-V in SMD hydrates a lone HF 14 kJ/mol (43%) too weakly, and a water 4 kJ/mol (16%) too strongly, which by itself makes the side with HF too high.", "smiles": "F + [GeH3][O][Ge]([GeH3])([GeH3])[O][GeH3] >> [F][Ge]([GeH3])([O][GeH3])[O][GeH3] + [GeH4]", "free_energy_at_25_C_kJ_per_mol": {"ωB97M-V": -58.3, "PBE0-D3(BJ)": -42.8, "r²SCAN-D4": -57.6, "LC-ωPBE-D3(BJ)": -52.1, "ωB97M-V in C-PCM": -55.4}, "energy_without_thermal_terms_by_ωB97M-V_kJ_per_mol": -49.3}, "other_saddles_or_held_points": {"about": "These are the structures' own B3LYP-D4 energies, with no thermal terms, above the reactants' complex. None is on the paths above.", "list": [{"between": ["the reactants' complex", "an adduct"], "is_a_saddle": false, "energy_kJ_per_mol": 35.7, "changing_bonds_ang": ["Ge–F 3.37"]}, {"between": ["intermediate 1", "an adduct"], "is_a_saddle": true, "energy_kJ_per_mol": 113.5, "changing_bonds_ang": ["Ge–Ge 3.71"]}, {"between": ["intermediate 2", "an intermediate with the bond broken and a new group on the centre"], "is_a_saddle": true, "energy_kJ_per_mol": 125.3, "changing_bonds_ang": ["O–H 1.16", "O–H 1.26"]}, {"between": ["an adduct", "a side reaction's product"], "is_a_saddle": true, "energy_kJ_per_mol": 132.7, "changing_bonds_ang": ["O–Ge 2.74", "Ge–Ge 3.42"]}, {"between": ["intermediate 3", "intermediate 1"], "is_a_saddle": false, "energy_kJ_per_mol": 133.2, "changing_bonds_ang": ["Ge–Ge 4.00"]}, {"between": ["intermediate 3", "a side reaction's product"], "is_a_saddle": false, "energy_kJ_per_mol": 138.4, "changing_bonds_ang": ["Ge–F 3.37"]}, {"between": ["the products' complex", "intermediate 1"], "is_a_saddle": true, "energy_kJ_per_mol": 172.0, "changing_bonds_ang": ["Ge–H 4.85", "F–H 0.94"]}]}, "starts_in_the_search": 8701, "series": ["Ge–GeH₃, with GeH₃ or OGeH₃ on the centre, in which what changes is the number of OGeH₃ groups on the centre", "Ge(OGeH₃)₂(GeH₃)–GeH₃ with each etchant"], "structures_ang": {"the separate cluster": ["Ge 1.355 -1.612 1.815", "O 1.202 -0.003 0.991", "Ge 0.255 0.313 -0.527", "Ge 1.249 -0.912 -2.399", "Ge -0.002 2.745 -0.608", "O -1.348 -0.492 -0.255", "Ge -2.552 -0.132 1.053", "H 0.048 -1.889 2.579", "H 2.550 -1.450 2.767", "H 1.610 -2.682 0.737", "H 0.749 -0.321 -3.731", "H 2.783 -0.789 -2.339", "H 0.853 -2.399 -2.327", "H 1.380 3.412 -0.741", "H -0.868 3.133 -1.821", "H -0.684 3.235 0.684", "H -3.147 -1.495 1.439", "H -1.819 0.532 2.231", "H -3.613 0.807 0.452"], "the reactants' complex": ["Ge -1.662 -0.581 3.154", "O -0.303 0.084 2.144", "Ge -0.399 1.033 0.597", "Ge -2.194 2.702 0.733", "O -0.812 -0.216 -0.674", "Ge -2.451 -0.938 -1.038", "Ge 1.888 1.753 0.128", "F 2.574 -1.458 -2.821", "F 4.722 -0.621 -2.566", "O 1.863 -1.652 1.926", "O 0.563 0.333 -3.076", "O 1.127 -2.232 -0.705", "H -1.163 -0.477 4.603", "H -2.903 0.289 2.897", "H -1.880 -2.040 2.723", "H -3.572 2.045 0.542", "H -2.135 3.392 2.108", "H -1.969 3.747 -0.376", "H -2.128 -2.256 -1.752", "H -3.178 -1.147 0.298", "H -3.191 0.057 -1.945", "H 2.725 0.585 -0.415", "H 2.508 2.274 1.438", "H 1.854 2.895 -0.904", "H 3.759 -0.994 -2.676", "H 1.125 -1.025 2.096", "H 1.718 -1.908 0.987", "H 1.316 -0.298 -3.017", "H 0.058 0.173 -2.251", "H 0.427 -1.541 -0.698", "H 1.709 -1.977 -1.459"], "held point 1": ["Ge 2.089 -2.058 -0.303", "O 1.567 -0.356 0.122", "Ge 0.715 0.890 -0.812", "Ge 0.619 0.881 -3.251", "O -0.785 1.178 0.119", "Ge -2.073 2.443 -0.207", "Ge -1.499 -2.298 -1.767", "F 1.681 2.346 -0.313", "F -0.490 -1.297 3.539", "O 1.301 2.880 2.472", "O -1.755 -0.852 1.556", "O 1.773 0.156 2.825", "H 1.016 -3.000 0.254", "H 2.236 -2.142 -1.827", "H 3.431 -2.200 0.431", "H 1.249 -0.427 -3.735", "H -0.860 0.999 -3.631", "H 1.425 2.106 -3.719", "H -1.962 3.456 0.940", "H -1.755 3.061 -1.576", "H -3.395 1.667 -0.192", "H -1.920 -2.783 -0.280", "H -1.033 -3.776 -2.190", "H -2.992 -2.490 -2.336", "H -1.357 -0.098 1.038", "H 1.403 2.886 1.504", "H 1.435 1.930 2.699", "H -1.032 -1.125 2.673", "H -1.779 -1.605 0.925", "H 1.739 -0.030 1.858", "H 1.011 -0.341 3.183"], "intermediate 1": ["Ge 1.700 -2.299 -0.507", "O 1.626 -0.516 -0.102", "Ge 0.857 0.855 -0.927", "Ge 0.305 0.778 -3.308", "O -0.391 1.434 0.228", "Ge -1.888 2.433 -0.163", "Ge -2.310 -1.910 -0.813", "F 2.135 2.098 -0.668", "F 0.284 -1.641 3.365", "O 0.964 2.299 2.605", "O -1.298 -0.471 1.995", "O 2.441 -0.097 2.503", "H 0.543 -2.972 0.241", "H 1.592 -2.438 -2.030", "H 3.074 -2.723 0.031", "H -1.189 1.098 -3.419", "H 1.167 1.856 -3.983", "H 0.645 -0.623 -3.821", "H -2.246 3.070 1.184", "H -1.474 3.456 -1.230", "H -2.951 1.449 -0.669", "H -2.068 -3.306 -1.560", "H -1.110 -1.165 -1.575", "H -3.433 -1.405 -1.840", "H -0.864 0.225 1.440", "H 1.544 1.507 2.663", "H 0.443 2.121 1.797", "H -0.397 -1.150 2.758", "H -1.728 -1.062 1.314", "H 1.799 -0.688 2.943", "H 2.228 -0.214 1.548"], "saddle 1": ["Ge 0.596 3.078 -1.710", "O 0.539 1.481 -0.821", "Ge 0.314 1.293 0.946", "Ge -0.879 -0.621 1.840", "O 1.698 2.028 1.798", "Ge 1.680 3.564 2.771", "Ge -2.842 -2.227 -1.671", "F 1.952 -0.535 0.702", "F -0.863 2.693 1.178", "O 1.636 -2.077 -1.041", "O 0.146 -4.169 -0.292", "O 0.049 -0.611 -2.502", "H 1.319 2.734 -3.019", "H 1.379 4.073 -0.843", "H -0.853 3.529 -1.948", "H -0.938 -1.695 0.754", "H -2.287 -0.150 2.237", "H -0.097 -1.097 3.072", "H 0.591 3.450 3.851", "H 3.090 3.610 3.381", "H 1.427 4.748 1.824", "H -2.406 -3.591 -0.926", "H -3.791 -1.770 -0.463", "H -4.022 -2.947 -2.487", "H -0.776 -3.930 -0.525", "H 1.797 -1.321 -0.147", "H 1.101 -2.860 -0.722", "H 0.131 0.172 -1.901", "H 0.130 -4.288 0.671", "H 1.032 -1.576 -1.683", "H -0.853 -0.988 -2.325"], "intermediate 2": ["Ge -0.588 3.494 -1.668", "O -0.230 2.612 -0.120", "Ge -0.339 0.835 0.165", "Ge -2.335 -0.337 0.909", "O 1.195 -0.001 -0.357", "Ge 2.771 0.074 0.575", "Ge 0.190 -3.675 1.386", "F 0.383 1.089 1.903", "F -0.981 0.629 -1.696", "O -1.335 -1.762 -2.703", "O 1.124 3.932 1.838", "O 0.838 -2.286 -1.403", "H 0.355 2.996 -2.774", "H -2.070 3.314 -2.029", "H -0.279 4.954 -1.290", "H -2.366 -1.721 0.245", "H -2.343 -0.479 2.440", "H -3.555 0.483 0.451", "H 3.103 1.547 0.838", "H 3.758 -0.571 -0.412", "H 2.636 -0.757 1.858", "H 0.012 -2.576 2.525", "H -1.153 -4.469 1.711", "H 1.157 -4.629 2.220", "H 1.256 3.186 2.442", "H -1.323 -0.829 -2.363", "H -2.110 -2.173 -2.289", "H 1.010 -1.334 -1.024", "H 0.629 3.507 1.095", "H 0.620 -2.855 -0.538", "H -0.030 -2.200 -1.936"], "saddle 2": ["Ge -2.796 -0.283 -1.280", "O -1.390 -1.071 -0.420", "Ge -0.921 -0.738 1.307", "Ge -2.010 -1.765 3.223", "O 0.352 0.544 1.410", "Ge 0.029 2.326 1.593", "Ge 1.180 1.680 -2.522", "F 0.430 -2.046 1.160", "F -2.288 0.653 1.359", "O 2.870 0.154 0.531", "O 2.801 -2.079 -1.005", "O 0.536 -1.333 -2.136", "H -2.773 -0.994 -2.646", "H -2.536 1.220 -1.441", "H -4.088 -0.596 -0.513", "H -2.052 -0.742 4.373", "H -1.271 -3.032 3.689", "H -3.453 -2.128 2.825", "H -0.737 2.568 2.902", "H 1.451 2.912 1.669", "H -0.718 2.856 0.362", "H 2.204 2.269 -1.464", "H 1.864 2.244 -3.833", "H 0.043 2.766 -2.365", "H 3.528 -2.030 -1.644", "H 1.941 0.238 0.876", "H 2.935 0.874 -0.119", "H 1.382 -1.687 -1.711", "H 2.906 -1.277 -0.424", "H -0.186 -1.307 -1.419", "H 0.767 -0.196 -2.335"], "intermediate 3": ["Ge 0.151 0.672 2.893", "O 0.789 -0.744 1.944", "Ge 1.823 -0.649 0.461", "Ge 1.141 -2.138 -1.352", "O -0.092 0.727 -0.338", "Ge -0.111 1.782 -1.825", "Ge 3.192 1.374 0.265", "F 3.178 -1.734 1.163", "F -2.329 -0.609 -0.235", "O -1.510 -2.311 1.632", "O -2.510 -1.576 -2.663", "O -3.484 1.628 0.513", "H 1.009 1.900 2.554", "H 0.307 0.247 4.363", "H -1.324 0.875 2.520", "H 0.706 -1.316 -2.578", "H 2.344 -3.022 -1.739", "H -0.021 -3.037 -0.897", "H 1.268 1.607 -2.477", "H -0.329 3.228 -1.349", "H -1.252 1.289 -2.726", "H 4.141 1.186 -0.935", "H 2.355 2.645 0.058", "H 4.031 1.509 1.551", "H -0.930 0.191 -0.276", "H -0.638 -1.891 1.798", "H -1.891 -1.725 0.933", "H -1.595 -1.610 -2.980", "H -2.436 -1.209 -1.743", "H -3.069 0.771 0.234", "H -2.916 1.940 1.233"]}, "run_times": ["search by a learned potential (OrbMol-v2) plus a model of solvation (31 atoms): 851 s on 32 vCPUs (AMD EPYC).", "convergence of saddles, with the descents to their ends, by B3LYP-D4 in C-PCM water, in PySCF, 11 runs (31 atoms): 557 to 8,327 s each on 16 vCPUs (AMD EPYC, Intel Xeon).", "relaxation of the lowest candidates by B3LYP-D4 in C-PCM water, in PySCF, 6 runs (31 atoms): 116 to 1,351 s each on 16 vCPUs (AMD EPYC, Intel Xeon).", "vibrations by B3LYP-D4 in C-PCM water, in PySCF, 8 runs (31 atoms): 1,211 to 2,116 s each on 32 vCPUs (AMD EPYC, Intel Xeon).", "def2-TZVPD single points in PySCF, in four functionals in SMD water, and in ωB97M-V also in C-PCM and a vacuum, 9 runs (31 atoms): 1,342 to 1,885 s each on 8 vCPUs (AMD EPYC, Intel Xeon).", "search by a learned potential (OrbMol-v2) plus a model of solvation, 3 runs (12 to 19 atoms): 180 to 333 s each on 16 vCPUs (AMD EPYC).", "relaxation of the lowest candidates by B3LYP-D4 in C-PCM water, in PySCF, 2 runs (16 to 19 atoms): 349 to 475 s each on 8 vCPUs (AMD EPYC, Intel Xeon).", "vibrations by B3LYP-D4 in C-PCM water, in PySCF, 2 runs (16 to 19 atoms): 371 to 982 s each on 16 vCPUs (AMD EPYC).", "relaxation of the lowest candidates by B3LYP-D4 in C-PCM water, in PySCF, 3 runs (2 to 12 atoms): 12 to 105 s each on 4 vCPUs (AMD EPYC).", "vibrations by B3LYP-D4 in C-PCM water, in PySCF, 3 runs (2 to 12 atoms): 7 to 189 s each on 4 vCPUs (AMD EPYC).", "search by a learned potential (OrbMol-v2) plus a model of solvation, 2 runs (2 to 5 atoms): 11 to 15 s each on 4 vCPUs (AMD EPYC).", "def2-TZVPD single points in PySCF, in four functionals in SMD water, and in ωB97M-V also in C-PCM and a vacuum, 5 runs (2 to 19 atoms): 11 to 444 s each on 4 vCPUs (AMD EPYC, Intel Xeon)."]}